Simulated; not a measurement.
{"film": "amorphous Ga–Zn oxide (Ga:Zn = 1:5)", "defect": "two H in an oxygen vacancy", "method": "Plane-wave PAW DFT in VASP 6.6.1, with the potentials In_d, Ga_d_GW, Zn, O and H, at 450 eV, in a periodic amorphous cell of about 72 metal atoms, made self-consistent at the one k-point (¼, ¼, ¼). Each run begins with a rough one in PBEsol, which in a charged cell gives a BRMIX warning, as it starts from neutral atoms. Every run is a single point at a structure that r²SCAN relaxed in our DFT code, in a cell that a learned potential had quenched. A defect's structure is a minimum from a search about one site. It needn't be the lowest there, nor its charge the stable one. The cell has one defect for about 100 O, and a uniform background cancels any charge. Its O are matched to the perfect film's by the least movement, which also names any vacant site, and a distance from the defect is from the nearest of that site and its H. r²SCAN and LAK are meta-GGAs, and HSE06 is a screened hybrid. A shift is a core electron's binding energy, as XPS sees it, less its element's mean in the perfect cell. An initial-state shift has no hole, and is that of the depth of r²SCAN's 1s level, for the metals too. A shift with the hole comes from the cost in total energy of taking an electron from one atom's O 1s, In 3d, Ga 2p or Zn 2p shell and out of the cell, while the valence electrons relax, without spin, and the atoms and the other core electrons are held. That cost less the 1s level's depth is set against its mean over eight O, or two atoms of that metal, drawn at random from the perfect cell, and the difference is added to the initial-state shift. A defect's cell is aligned with the perfect one on the levels of the half of the atoms that lie furthest from the defect. The atoms described are any hydroxyl's O, the nearest metal to any H on metal and, where electrons are trapped, the nearby metal or pair of metals whose spheres gain most s electrons in r²SCAN. Beside an H, those must also match the metals that hold the electrons in our DFT code. If that leaves no O or no metal, the most changed one is added, which is that within 4 Å whose 1s level the defect moves most, up or down. In, Ga and Zn count as bonded to O within 2.65, 2.35 and 2.5 Å, and to H within 2.45, 2.2 and 2.25, and H to O within 1.3.", "film's_making": "The film is modelled by 7 cubic, periodic and stoichiometric cells of 150 atoms, with no surface and no hydrogen of their own. A learned potential cooled each from a melt, at 30 K/ps from 1,900 to 700 K, at no pressure. Most compositions were cooled more slowly, but those like this one then tend to crystallise. 1 more of this film's cells was dropped for beginning to crystallise. r²SCAN relaxed the cells to zero pressure, though a cube keeps a shear stress of about 1 GPa, and aged them: it put a vacancy (neutral, and +2) or a proton at each O, or a hydride beside each metal atom, relaxed, undid that and relaxed again, and kept any form that was over 0.04 eV lower with no O–O or metal–metal bond. A wider search can still find lower ones. A sputtered or ALD film isn't made so, and its structure may differ.", "known_errors": "An initial-state shift can have the wrong sign beside a defect: in our first 450 or so defects, r²SCAN's hole added 0.4 to 1.0 eV at a hydroxyl, and took 0.3 to 1.0 eV from a metal with trapped electrons, 0.2 ± 0.1 from a hydride's metal and 0.1 ± 0.2 from an O beside a vacancy. Beside a charged defect that was alone, with no free carriers, the shifts would be roughly 0.2 eV higher for each positive charge and lower for each negative one, which can be 100% of them, and that isn't added. The few drawn atoms leave the zero of the shifts with a hole unsure by about 0.04 eV, or 8% of a shift of 0.5 eV. In five defects' cells, a cutoff of 600 eV or four k-points moved r²SCAN's shifts by at most 0.01 eV, or 2% of their mean size. Between gases, such shifts were within about 5% of those of PySCF with all electrons, though each metal had only two or three gases. No larger cell was tried, and no second code has repeated a film.", "lab_check": "Against hydroxyls' measured O 1s shifts in eight crystalline hydroxides and oxyhydroxides, r²SCAN's were 14% (0.16 eV) off on average, mostly too small, which passes our bar of 25%. LAK's and HSE06's were 12% off. In amorphous InGaZnO₄, ZnGa₂O₄ and ZnAl₂O₄, seven separations of O 1s from a metal's line, less the same in that metal's own oxide, were 92% (0.23 eV) off in r²SCAN, which misses that bar, though the sources themselves scatter by 0.1 to 0.3 eV. The shifts of metal–metal bonds in GaSe and InSe had the right sign and were 33% too small, but are too few for a test. No shift at a vacancy or a hydride was checked.", "series": "XPS shifts: pairs of H in oxygen vacancies in amorphous Ga–Zn oxide (Ga:Zn = 1:5)", "cell": {"name": "cell 7, site 147", "atoms_with_no_defect": "Ga12 Zn60 O78", "side_Å": 12.29, "film's_density_g/cm³": 5.27}, "charge": "+2", "hydrogen_is": "one H on metal and a hydroxyl", "metals_about_the_vacant_site_in_the_perfect_film": "Zn4", "atoms_within_4_Å_of_the_defect_or_described_below,_by_their_numbers_in_this_cell,_xyz_in_Å": "the vacant site: -0.08 0.01 0.39; H 149: 0.00 0.00 0.00; H 150: -0.98 -1.34 -3.34; O 147: -0.56 -0.64 -2.78; O 92: -1.79 -2.62 -4.13; Zn 61: -0.16 1.51 -0.84; Zn 35: 0.43 -1.32 -1.05; Zn 22: -0.73 -3.58 -2.80; Zn 68: 1.74 -0.48 1.92; Zn 30: 0.09 -2.39 -5.30; Ga 9: 0.68 0.49 -3.67; Zn 34: -2.83 0.18 -2.42; Zn 46: -2.30 -0.02 1.90; Ga 8: -3.56 -2.31 -3.46; O 126: 1.00 -3.24 -3.73; O 88: -3.35 -0.21 -4.26; O 142: 0.42 -1.36 2.91; O 106: -3.40 -1.62 -1.69; O 112: -0.54 -3.00 -0.93; O 73: 1.20 1.48 -2.26; O 145: -0.90 -0.94 5.99; Zn 58: -2.00 0.56 -5.46; O 102: 2.28 -1.43 -1.52; O 128: -2.32 -1.87 1.44; O 101: -1.95 1.76 -1.74; O 109: 2.32 1.36 1.94; O 115: 1.81 -0.55 -4.70; O 110: -0.48 1.56 -4.64; O 135: -0.10 3.26 -0.02; O 93: -1.60 0.93 3.34; Zn 64: -0.82 -2.80 2.32; Zn 17: 2.45 -2.03 -3.38; Zn 38: -2.38 -2.65 -0.36; Zn 71: 1.54 3.20 1.16; O 85: 3.52 -1.00 1.23; O 79: -3.89 0.48 0.92; Zn 60: -2.72 -4.45 -4.96; Zn 47: -0.27 -0.15 4.30; Zn 49: -0.76 2.65 3.32", "atoms": [{"line": "O 1s of atom 147", "is": "a hydroxyl's O", "neighbours_(and_how_many_O_each_metal_has)": "Ga at 1.89 Å (4 O), Zn at 2.10 Å (3 O), Zn at 2.44 Å (5 O); H at 0.995 Å", "from_the_defect_Å": 1.0, "in_the_perfect_film": "Ga at 1.84 Å (4 O), Zn at 1.98 Å (4 O), Zn at 2.00 Å (4 O)", "moved_from_there_Å": 0.15, "initial-state_shift_in_r²SCAN_eV": 0.94, "of_which_the_change_from_the_perfect_film_eV": 1.32, "shift_with_the_hole_eV": {"r²SCAN": 1.55, "LAK": 1.74, "HSE06": 1.6}}, {"line": "Zn 2p of atom 61", "is": "the nearest metal to an H on metal", "neighbours": "O at 1.94, 1.96 and 2.02 Å; H at 1.73 Å; nearest metal Zn at 2.89 Å", "from_the_defect_Å": 1.73, "in_the_perfect_film": "O at 1.95, 1.96, 1.96 and 2.03 Å; nearest metal Zn at 2.97 Å", "moved_from_there_Å": 0.11, "initial-state_shift_in_r²SCAN_eV": 0.66, "of_which_the_change_from_the_perfect_film_eV": 0.9, "shift_with_the_hole_eV": {"r²SCAN": 0.34, "LAK": 0.31, "HSE06": 0.36}}], "other_atoms_within_4_Å": {"columns": "the atom (and its neighbours), its distance from the defect in Å, its initial-state shift in r²SCAN, and the change in that from the perfect film, in eV", "rows": ["O 92 (GaZn3) 1.71 -0.07 0.21", "Zn 35 (3 O and 1 H, was 4 O) 1.74 0.77 1.07", "Zn 22 (4 O) 2.31 -0.33 0.21", "Zn 68 (3 O, was 4 O) 2.43 0.94 0.80", "Zn 30 (4 O) 2.47 0.61 0.11", "Ga 9 (4 O) 2.49 0.33 0.44", "Zn 34 (5 O, was 4 O) 2.56 0.32 0.26", "Zn 46 (3 O, was 4 O) 2.68 0.78 0.85", "Ga 8 (5 O) 2.75 0.22 0.00", "O 126 (Zn4) 2.77 -0.10 0.12", "O 88 (Ga2Zn2) 2.78 0.35 0.18", "O 142 (Zn4) 2.91 0.49 0.44", "O 106 (GaZn3) 2.94 0.42 0.02", "O 112 (Zn4) 2.95 0.21 0.26", "O 73 (GaZn2) 2.95 0.01 0.23", "O 145 (Zn4) 2.99 0.47 0.09", "Zn 58 (4 O) 3.02 0.06 0.15", "O 102 (GaZn2) 3.09 -0.11 0.16", "O 128 (Zn4) 3.11 0.29 0.37", "O 101 (Zn4) 3.15 0.46 0.19", "O 109 (Zn4) 3.16 0.02 0.19", "O 115 (Ga2Zn) 3.20 0.90 0.26", "O 110 (GaZn3) 3.23 0.68 0.17", "O 135 (Zn4) 3.26 0.11 0.06", "O 93 (Zn4) 3.44 0.33 0.20", "Zn 64 (4 O) 3.49 -0.27 0.09", "Zn 17 (4 O) 3.50 -0.07 0.10", "Zn 38 (4 O) 3.54 -0.09 0.12", "Zn 71 (4 O) 3.66 -0.02 0.05", "O 85 (GaZn3) 3.84 0.35 0.27", "O 79 (Zn4) 3.87 0.36 0.45", "Zn 60 (4 O) 3.91 -0.11 0.19", "Zn 47 (4 O) 3.91 0.02 0.14", "Zn 49 (4 O) 4.00 -0.03 -0.01"]}, "initial-state_shifts_in_r²SCAN_of_the_cell's_76_O_other_than_a_hydroxyl's": {"mean_change_from_the_perfect_film_of_the_18_within_4_Å_eV": 0.22, "greatest_eV": {"here": 0.9, "at_the_same_sites_in_the_perfect_film": 0.79}, "number_over_+0.8_eV": {"here": 3, "at_the_same_sites_in_the_perfect_film": 0}}, "rough_addition_to_the_shifts_beside_the_defect_if_it_were_alone,_with_no_background_or_free_carriers,_as_a_point_charge_in_the_film's_calculated_static_permittivity_eV": 0.5, "mean_seconds_for_one_hole_on_16_vCPUs,_with_the_last_two_starting_from_r²SCAN's_orbitals": {"the start in PBEsol": 199, "r²SCAN": 331, "LAK": 408, "HSE06": 2694}, "run_times": ["r²SCAN ground state, with core levels and field gradients, in VASP, 2 runs (150 to 151 atoms): 435 to 501 s each on 16 vCPUs (AMD EPYC, Intel Xeon).", "single points with a core hole in r²SCAN, then LAK, then HSE06, in VASP, 2 runs (151 atoms): 3,496 to 3,772 s each on 16 vCPUs (AMD EPYC, Intel Xeon).", "LAK ground state, with core levels and field gradients, in VASP (151 atoms): 471 s on 16 vCPUs (AMD EPYC).", "HSE06 ground state, with core levels and field gradients, in VASP (151 atoms): 2,256 s on 16 vCPUs (AMD EPYC)."]}